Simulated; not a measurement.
{"material": "amorphous Hf₆₅Al₃₅ oxide", "nominal_atomic_percent": {"Al": 12.39, "Hf": 23.01, "O": 64.6}, "how_its_cells_were_made": "The learned potential PET-MAD-S 1.6 cooled 6 melts of about 98 atoms (starting temperature 3900 to 4500 K) at 86 to 99 K/ps, with its pressure corrected to DFT's, to 45% of their starting temperature, and then to 300 K in a few ps. VASP, in r²SCAN+rVV10 without spin, then relaxed each glass's atoms and volume at 0 K. Springs kept the hot anions from pairing. So fast a quench leaves more disorder than a real glass has, and the composition may really crystallise or unmix.", "cell": "Number 2 of 6. One cell's values scatter about the glass's.", "atoms_in_the_cell": {"Al": 12, "Hf": 23, "O": 64}, "structure": {"method": "A learned potential's quench, last relaxed in r²SCAN+rVV10 by our DFT code.", "cubic_cell_side_angstrom": 10.551, "positions_angstrom": {"Al": [[1.8, 10.14, 8.19], [5.93, 8.21, 2.18], [10.37, 1.76, 6.82], [2.35, 5.49, 4.14], [4.33, 7.65, 8.92], [2.87, 1.31, 5.42], [5.95, 2.69, 9.63], [9.73, 9.37, 6.52], [3.54, 1.7, 8.03], [4.58, 6.14, 6.13], [10.52, 0.13, 1.64], [6.82, 5.25, 8.07]], "Hf": [[7.85, 0.43, 0.64], [0.83, 1.94, 9.98], [4.58, 9.16, 5.62], [5.83, 2.97, 6.21], [1.33, 8.38, 0.25], [4.34, 10.48, 0.13], [10.03, 5.67, 9.44], [3.59, 2.68, 1.87], [8.78, 4.39, 6.03], [3.06, 5.89, 1.36], [5.72, 4.71, 3.34], [8.72, 3.56, 1.04], [5.89, 0.67, 3.39], [0.69, 7.98, 3.84], [6.87, 8.9, 8.28], [8.62, 0.91, 4.37], [8.74, 7.54, 1.28], [1.78, 3.94, 6.95], [6.03, 5.8, 0.38], [2.97, 9.99, 3.03], [0.68, 2.8, 3.69], [7.77, 7.83, 4.93], [1.84, 7.2, 7.15]], "O": [[6.92, 4.31, 4.81], [1.23, 1.93, 5.8], [3.9, 7.72, 7.08], [2.37, 4.27, 2.66], [4.16, 6.52, 10.24], [6.18, 10.01, 1.42], [3.63, 2.71, 6.33], [6.14, 6.93, 8.59], [1.31, 4.3, 4.97], [2.37, 8.41, 9.0], [7.26, 9.89, 4.27], [8.58, 5.59, 8.02], [7.62, 1.47, 2.55], [3.04, 5.5, 6.92], [2.31, 6.88, 2.94], [9.98, 3.72, 2.48], [9.72, 8.91, 4.8], [0.82, 5.73, 7.93], [7.44, 7.56, 2.97], [10.32, 0.94, 3.25], [1.1, 9.39, 2.35], [4.34, 0.48, 4.78], [5.56, 4.96, 6.89], [6.78, 7.67, 0.59], [1.4, 6.77, 5.27], [7.44, 2.29, 10.43], [9.09, 9.58, 1.5], [8.32, 8.45, 6.96], [4.21, 0.72, 2.09], [5.08, 6.55, 2.17], [7.78, 10.17, 9.41], [10.28, 3.76, 10.12], [10.3, 3.48, 7.26], [9.45, 2.75, 4.95], [2.4, 1.51, 3.63], [4.74, 1.98, 0.14], [1.5, 6.3, 0.22], [5.06, 9.18, 9.37], [3.23, 9.06, 1.08], [5.8, 7.41, 5.44], [4.1, 5.44, 4.54], [8.83, 6.2, 5.24], [9.28, 0.49, 6.31], [2.29, 2.9, 8.64], [6.2, 4.41, 9.49], [3.0, 0.23, 6.94], [0.77, 10.29, 10.54], [8.53, 5.61, 0.33], [5.02, 2.83, 3.39], [0.5, 0.89, 8.23], [2.92, 0.54, 9.36], [9.7, 1.5, 0.71], [6.79, 1.66, 5.07], [5.3, 2.05, 8.11], [5.87, 9.82, 6.89], [10.16, 7.05, 2.52], [4.87, 9.07, 3.41], [6.97, 4.49, 1.8], [2.48, 9.12, 4.75], [1.85, 2.02, 1.1], [4.44, 4.39, 1.16], [10.01, 7.67, 10.14], [0.73, 8.98, 7.21], [7.46, 3.46, 7.25]]}}, "density": {"method": "The volume that VASP's r²SCAN+rVV10 gave after the learned potential's quench.", "known_error": "It was 4% from the measured density (root mean square) in 45 oxide glasses and dense films.", "g_per_cm3": 7.71}, "thermal_conductivity": {"method": "Calculated by the harmonic theory of Allen and Feldman, in r²SCAN+rVV10 without spin, by our plane-wave PAW DFT code. That relaxed the cell's atoms again at its volume, to 0.003 eV/Å, and found its force constants by perturbation theory, at 500 eV and Γ. They were interpolated to 4×4×4 wavevectors, with the long-ranged forces of the Born charges. A mode's diffusivity sums its couplings to the others by the heat flux, and we gave that sum's delta function a Gaussian's standard deviation of 1.3 meV, which is four spacings of the lower half of the modes. The modes have Bose–Einstein statistics, and the structure is frozen at every temperature. Anharmonicity, the long free paths of sound waves, any electrons' heat and a film's interfaces are left out.", "known_error": "It usually reads low, and it failed its check on films. For about 55 bulk oxide glasses at room temperature, it gave a median 0.8 of the measured value, and 0.65 to 1.1 for eight in ten. About a quarter of those were measured as diffusivities, which we multiplied by our own heat capacities. For 19 oxide and nitride films the median was 0.8 too, but that range was 0.5 to 1.6, and it predicted the changes between one laboratory's films no better than assuming none. In–Zn and In–Ga–Zn oxides read 0.45 to 0.75, and no oxide of Hf or Zr could be checked. Other temperatures are nearly unchecked, and the cold values can be much lower still, as Si₃N₄'s was at 100 K.", "at_300_k_w_per_m_k": 0.803, "along_x_y_and_z_at_300_k_w_per_m_k": [0.843, 0.773, 0.791], "by_temperature_w_per_m_k": {"100 K": 0.356, "150 K": 0.511, "200 K": 0.636, "250 K": 0.732, "300 K": 0.803, "400 K": 0.894, "500 K": 0.946, "600 K": 0.978}}, "dielectric_response": {"method": "Perturbation theory in r²SCAN+rVV10 by our DFT code, on a shifted 2×2×2 mesh, with the ions' part from the harmonic modes at Γ. One soft mode can dominate that part in a cell.", "known_error": "These weren't themselves checked against measurements. In 356 oxide cells both constants were a median 2% above those of a method in VASP, whose static constant erred by about 25% against measured oxides. That one was 1.6 to 1.8 times too high for five of nine films with much La or Zr, and only 0.4 to 0.6 of the four highest measured constants, those of Nb₂O₅, SrTa₂O₆, LaLuO₃ and a bismuth borate.", "electronic_dielectric_constant": 3.91, "static_dielectric_constant": 17.2, "mean_born_charges_e": {"Al": 2.98, "Hf": 4.91, "O": -2.32}}, "run_times": ["r²SCAN+rVV10 relaxation, perturbation theory with a field and Allen–Feldman sums in our DFT code (99 atoms): 711 s on 16 vCPUs (AMD EPYC)."]}